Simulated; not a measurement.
{"formula": "PdCuZnAl", "space_group": "P4mm", "property": "plasma frequency and Fermi velocity", "method": {"name": "r²SCAN", "program": "The DFT code and BoltzTraP2 26.3.1", "known_error": "In our tests on 28 metals, its plasma frequencies missed the measured ones by 13% in the median and were mostly too high, most of all in the magnets Fe and FeSn, at 1.7 and 2.6 times the measured."}, "notes": ["BoltzTraP2 interpolated the bands from 354 irreducible k-points. The sums over the Fermi surface are at 300 K, without spin–orbit coupling. The plasma frequency is Drude's, unscreened. All electrons are taken to have one mean free path λ, which isn't calculated. Correlations that make electrons heavier are left out."], "structure": {"cell": {"a": 3.008, "c": 5.921}, "sites": [["Pd", "1a", 0, 0, 0], ["Cu", "1a", 0, 0, 0.49], ["Zn", "1b", 0.5, 0.5, 0.7262], ["Al", "1b", 0.5, 0.5, 0.2456]], "relaxed_in": "r²SCAN", "starting_structure": "a calculated one from the Alexandria database"}, "values": {"plasma_frequency_eV": 8.07, "rms_fermi_velocity_1e5_m_per_s": 11.2, "resistivity_times_mean_free_path_1e-16_ohm_m2": 8.59, "lowest_plasma_frequency_eV": 7.88, "highest_plasma_frequency_eV": 8.16, "resistivity_times_mean_free_path_along_best_axis_1e-16_ohm_m2": 8.4, "resistivity_times_mean_free_path_along_worst_axis_1e-16_ohm_m2": 9.01}, "ground_state": {"method": "r²SCAN", "program": "dft", "energy_above_hull_meV_per_atom": 46, "magnetic_order": "none"}, "notes_on_the_results": {"notes": ["The plasma frequency is 8.16 eV in the ab plane and 7.88 along c, with a root mean square of 8.07. On their own k-mesh, these sums have 0.26 states per eV and atom at the Fermi level.", "The resistivity times λ is 8.40 × 10⁻¹⁶ Ω m² in the ab plane and 9.01 along c, with a harmonic mean of 8.59."]}, "run_times": {"this_property": ["r²SCAN single point with band energies, 3 runs (4 atoms, 810 k-points): from 13 s (bands at 135 k-points) to 15 s (bands at 320 k-points) on 4 vCPUs (AMD EPYC), summing to 42 s.", "BoltzTraP2, band interpolation and Boltzmann transport, 2 runs (4 atoms): 9 s (3 bands, 135 irreducible k-points) and 10 s (4 bands, 354 irreducible k-points) on 4 vCPUs (AMD EPYC).", "Together these used 4.1 vCPU-minutes."]}}